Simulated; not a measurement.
{"formula": "CaAu", "space_group": "Pnma", "property": "orbital make-up of the electronic states", "method": {"name": "r²SCAN, with Löwdin's projections of the states", "program": "our DFT code", "known_error": "In our tests on 61 crystals, our DFT code and VASP agreed within 0.05 eV on a centre and 1 point on a share nine times in ten, but another choice of orbitals often changes a share by 10 to 60% of itself, and typically moves a centre by 0.1 eV, or by 0.3 for an early metal's d and 0.7 for a metal's p."}, "notes": ["Our DFT code projects the states on free atoms' orbitals, made orthogonal by Löwdin's method, and our own script averages over energy, so counts and shares are approximate.", "A shell's centre is the mean energy of the middle 80% of its filled states, over all its element's atoms, and its marks are the means around their 10% and 90% points. Its count includes its share of the bonds, so a formally empty shell has one too.", "Energies are from the Fermi level, and states are counted down to −12 eV. A shell may have gaps between its marks, so its centre is a mean and needn't be a level. Weight in a distant band can pull a mark far out, and the centre too.", "Densities of states are of both spins, and are converged to about 5%, except beside narrow peaks and in dips. Those at the Fermi level are averaged over about 0.1 eV, so beside a steep edge they take in its tail.", "The empty d shell of Ca is projected on for the shares, and not for the counts.", "The d shell of Ca is wide enough to take in part of the neighbours' states, so its weight at the Fermi level can be too high.", "These states are calculated without spin–orbit coupling, which would split Au 5d."], "caution": "Some of these results are doubtful; see the notes after them.", "values": {"filled_shells": {"Au 5d": {"electrons_per_atom": 9.8, "centre_eV": -4.8, "lower_mark_eV": -5.7, "upper_mark_eV": -3.9}}, "states_at_the_fermi_level_per_eV_per_atom": 0.48, "mean_states_per_eV_per_atom_in_ranges_from_the_fermi_level": {"−1.5 to 0 eV": 0.33, "−0.3 to 0 eV": 0.47, "0 to 0.3 eV": 0.5, "0 to 1.5 eV": 0.65}, "shares_at_the_fermi_level_percent": {"Ca 3d": 44, "Au 5d": 4, "the rest": 53}, "states_at_the_fermi_level_per_eV_per_atom_of_its_element": {"Ca 3d": 0.42, "Au 5d": 0.035}}, "structure": {"cell": {"a": 7.487, "b": 4.578, "c": 5.859}, "sites": [["Ca", "4c", 0.1808, 0.25, 0.1366], ["Au", "4c", 0.0403, 0.25, 0.6429]], "relaxed_in": "r²SCAN", "starting_structure": "a calculated one from the Alexandria database"}, "ground_state": {"method": "r²SCAN", "program": "our DFT code", "energy_above_hull_meV_per_atom": 0, "magnetic_order": "none"}, "notes_on_the_results": {"notes": ["Within 1.5 eV of the Fermi level the density of states, per eV and atom and averaged over about 0.1 eV, is highest (0.88) at +0.90 eV. Within 1.5 eV of the Fermi level it is lowest (0.060) at the lower end of that range.", "The rest of the states lies in shells that aren't named, such as most elements' outer s, or in no orbital, as between the atoms. At the Fermi level it is so large that the named shells are a poor description. Most metals' empty p shells aren't projected on, so their neighbours' counts and shares take in part of that weight."]}, "run_times": {"this_property": ["Our DFT code, r²SCAN single point with density of states, 2 runs (8 atoms, 240 k-points, 1,386-point k-mesh for the density of states): 16 to 21 s each on 16 vCPUs (AMD EPYC).", "Of these, the runs added for the analysis of the shells (methods run: r²SCAN) used 5.6 vCPU-minutes.", "Of these, the runs added for the analysis of the Fermi level (methods run: r²SCAN) used 4.3 vCPU-minutes.", "A calculation may also rest on runs that weren't added for it."]}}